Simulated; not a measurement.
{"formula": "SeO2", "space_group": "Pmc2_1", "property": "band gap under pressure", "method": {"name": "r²SCAN+rVV10, from cells of slightly less and more volume with the shape and atoms relaxed, at 0 K", "program": "dft", "known_error": "In our tests of r²SCAN on nine mostly stiff crystals without moments, the gap's dE/d ln V was on average 1.0 eV from the measured one and its dE/dP 7 meV per GPa, though a soft crystal's error per GPa can be many times that."}, "notes": ["Its molecules, chains or layers are only weakly bound to one another, so the modulus, and any slope per GPa, is rough.", "The remaining notes are on the crystal's structure and ground state.", "The gap in r²SCAN+rVV10 is typically 20 to 30% too narrow, by our tests."], "caution": "Some of these results are doubtful; see the notes after them.", "values": {"gap_slope_with_pressure_meV_per_GPa": -0.1, "gap_slope_with_log_volume_eV": 0.0, "least_direct_gap_slope_with_log_volume_eV": 1.13, "hydrostatic_bulk_modulus_GPa": 27.1}, "structure": {"cell": {"a": 5.081, "b": 4.496, "c": 14.602}, "sites": [["Se", "2a", 0, 0.0252, 0], ["Se", "2a", 0, 0.4576, 0.2522], ["Se", "2b", 0.5, 0.1651, 0.6892], ["Se", "2b", 0.5, 0.4123, 0.9418], ["O", "2a", 0, 0.1024, 0.2321], ["O", "2a", 0, 0.3264, 0.474], ["O", "2b", 0.5, 0.0254, 0.5864], ["O", "2b", 0.5, 0.4428, 0.3397], ["O", "4c", 0.249, 0.4409, 0.669], ["O", "4c", 0.2502, 0.1366, 0.9195]], "relaxed_in": "r²SCAN+rVV10", "starting_structure": "a calculated one from the Materials Project"}, "ground_state": {"method": "r²SCAN+rVV10", "program": "dft", "energy_above_hull_meV_per_atom": 0, "band_gap_eV": 4.07, "magnetic_order": "none"}, "notes_on_the_results": {"notes": ["With 2% less and more volume (steps of 0.02 in ln V), and the shape and atoms relaxed, the pressure changes by +0.58 and −0.50 GPa, which is a bulk modulus of 27.1 GPa. Each 1% of volume changes a by 0.13%, b by 0.17% and c by 0.70%.", "The r²SCAN+rVV10 gap changes by −1 meV when squeezed and by −1 meV when stretched, so dE/d ln V is 0.00 eV and dE/dP is −0.1 meV per GPa. The two sides differ, so that slope is rough.", "The least direct gap changes by −25 meV when squeezed and by +20 meV when stretched, so its dE/d ln V is 1.13 eV and its dE/dP is −41.6 meV per GPa.", "A slope of under 1 eV in the volume is within the method's error, so even its sign is unsure."]}, "run_times": {"this_property": ["r²SCAN+rVV10 relaxation in a fixed cell, 8 runs (24 atoms, 120 k-points): from 12 s (1 step) to 67 s (7 steps) on 16 vCPUs (AMD EPYC), summing to 5.2 min.", "r²SCAN+rVV10 single point with band energies, 3 runs (24 atoms, 32 k-points, bands at 55 k-points): 14 to 21 s each on 16 vCPUs (AMD EPYC), summing to 54 s.", "Together these used 97 vCPU-minutes."]}}